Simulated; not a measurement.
{"material": "amorphous SiO₂/largely crystalline HfO₂ with an oxide layer of 50% In and 50% Th", "family": "dipole layers between amorphous silica and largely crystalline hafnia", "design": {"dopant": "Th", "codopant": "In", "share": 50}, "added_cations_1e14_per_cm2": {"In": 3.63, "Th": 3.63}, "method": "Learned potentials made this structure. NEP89 quenched the two films, and PET-MAD relaxed them, and then, with every mass set to 25 u, melted the middle of the stack at 5000 K, held it at 3200 K for 4.5 ps, cooled it to 1400 K in 9 ps and then to 100 K, and relaxed it. r²SCAN at 500 eV (PAW, Γ point, dipole correction) then relaxed it for up to 12 steps, towards 0.12 eV/Å. Atoms tagged 0 stayed where the potentials put them, and those tagged 2 moved as one body. The undoped stacks' and crystalline oxides' values were calculated beforehand in the DFT code, with the same PAW files. A threshold shift is the vacuum step of a blank, which is the same stack with a layer of HfO₂, less this stack's.", "check_against_measurements": "This method missed its check: for six elements, differences between mean shifts were 0.32 V off, where 0.25 was allowed and predicting no change gives 0.44. That supports a large change's direction, and not its size. The other quantities are unchecked. No measured shift was compared for In. No measured shift was compared for Th.", "limits": "There is no silicon channel, gate metal or fixed charge, and the layer was put at the interface by hand. The potentials have no explicit long-range electrostatics. PET-MAD's energies favour large dipoles more than r²SCAN's do, so it probably exaggerates differences between layers. The slab's free faces can set its gap. The melt's height is fixed by an assumed volume for each oxide, which the added thickness mostly repeats.", "note": "This is one small glass. Its step scatters from glass to glass by 0.6 to 1.2 V, depending on the layer, so only the mean of many is a prediction. A state's shares are as the DFT code divides it among the atoms, and another division would give other shares.", "zero_of_the_shifts": "The blank only adds HfO₂ to HfO₂, which should shift nothing, yet its vacuum step lies 0.26 ± 0.05 V from that of the stack with no layer, for an unknown cause. So the zero of these shifts is unsure by about that much, and those from the blank were mostly more negative than the measured ones. This layer's mean shift is negative from the blank and positive from the stack with no layer, so the calculation doesn't show which way it moves a threshold.", "threshold_shift_of_all_cells_V": {"mean": -0.2, "standard_error": 0.065, "cells": 126, "mean_from_the_stack_with_no_layer": 0.063}, "r2SCAN": {"vacuum_step_hafnia_less_silica_eV": -2.052, "slab_gap_eV": 3.422, "highest_filled_state_shares": {"Si": 0.01, "O": 0.91, "Hf": 0.01, "In": 0.03, "Th": 0.05}, "lowest_empty_state_shares": {"Si": 0.0, "O": 0.54, "Hf": 0.1, "In": 0.34, "Th": 0.02}, "threshold_shift_V": 0.66, "largest_force_left_eV_per_angstrom": 0.118, "dopants": {"In": {"effective_coordination_number": 4.72, "oxygen_bond_angstrom": 2.124, "share_of_its_oxygens_on_Si": 0.25, "share_of_its_oxygens_on_Hf": 0.56}, "Th": {"effective_coordination_number": 5.61, "oxygen_bond_angstrom": 2.337, "share_of_its_oxygens_on_Si": 0.33, "share_of_its_oxygens_on_Hf": 0.44}}, "Si_O_Si_bridges": 44, "oxygens_on_one_Si": 8, "O_O_bonds": 0}, "structure_from_the_learned_potentials": {"cell_angstrom": [10.5, 10.5, 29.0], "elements": "Si O O O O O O O O O Si Si O Si O O O O O Si O O Si Si Si O O Si O O O O O Si Si Si Si O O O Si O Si O O Si O Si O O O O O O O Si Si O O Si O Si Si O O Si O O O O O Si Hf Hf O Hf Hf O O O Hf O Hf O O O O O O O O O O O Hf Hf O O O O O O O O O O O Hf O O O Hf O Hf Hf O Hf O O Hf O Hf Hf O O Hf O O Hf O O Hf Hf O Hf O O O Hf O Hf O O Hf In In O O O O O Th Th In O O O O In O O Th O O O Th", "tags": "0100100000001111101000011001101000111101010101101010101100100110000111101112121222122222222111221122211212211212121112121222111221112121111212211111111111111111111111", "positions_angstrom": [[1.001, 0.464, 6.027], [0.629, 9.267, 9.797], [0.733, 9.462, 5.401], [10.414, 1.648, 5.686], [1.474, 7.552, 11.612], [9.079, 9.995, 8.364], [3.467, 5.588, 7.24], [7.79, 6.24, 5.039], [2.524, 7.428, 5.414], [0.857, 7.606, 7.352], [3.625, 1.691, 6.491], [9.263, 5.832, 5.622], [8.152, 0.458, 11.87], [7.175, 9.655, 11.72], [6.082, 1.228, 14.183], [10.139, 1.014, 16.442], [7.293, 6.218, 11.495], [1.061, 4.887, 7.589], [0.525, 9.828, 12.336], [0.24, 6.236, 7.982], [2.949, 3.075, 6.978], [9.174, 3.035, 7.719], [0.988, 7.881, 5.75], [8.322, 7.173, 12.324], [3.735, 4.302, 10.727], [4.939, 6.402, 5.091], [7.831, 2.153, 5.661], [8.972, 1.686, 11.055], [0.462, 6.216, 9.602], [4.55, 7.909, 7.171], [4.76, 1.328, 10.246], [6.599, 3.22, 7.719], [0.977, 0.293, 7.633], [2.572, 4.368, 7.852], [0.717, 10.111, 13.899], [0.015, 10.49, 8.945], [1.348, 6.065, 10.999], [7.382, 9.117, 10.22], [10.41, 6.859, 5.029], [3.195, 0.113, 12.131], [3.802, 6.824, 6.206], [7.969, 2.39, 9.985], [9.294, 2.764, 6.095], [7.705, 4.852, 9.367], [5.089, 1.95, 5.823], [6.528, 5.631, 10.199], [3.028, 3.849, 9.318], [7.906, 3.385, 8.696], [9.306, 2.558, 12.371], [3.947, 0.714, 7.724], [7.474, 9.427, 16.279], [9.305, 6.053, 7.246], [10.188, 1.144, 10.08], [6.349, 5.993, 7.201], [2.932, 5.713, 10.915], [4.365, 10.435, 11.098], [7.565, 9.588, 8.695], [6.233, 4.165, 5.264], [9.453, 7.852, 11.355], [6.339, 5.727, 5.594], [6.504, 0.295, 8.469], [4.945, 0.395, 8.904], [0.366, 8.649, 11.268], [2.498, 0.951, 5.579], [7.126, 8.416, 7.676], [6.422, 2.822, 6.132], [9.533, 4.225, 5.37], [0.704, 4.966, 12.008], [5.829, 6.897, 9.448], [3.463, 3.385, 12.049], [4.403, 9.542, 9.711], [5.906, 7.376, 7.906], [1.552, 3.025, 19.777], [6.966, 0.431, 18.186], [7.092, 7.232, 20.195], [8.84, 7.209, 23.542], [0.27, 5.81, 17.915], [1.836, 8.464, 21.958], [7.243, 1.817, 16.769], [1.839, 0.489, 22.152], [3.589, 9.876, 22.441], [5.338, 8.464, 21.96], [8.98, 3.165, 19.854], [0.092, 6.06, 23.965], [3.588, 3.253, 23.913], [8.839, 5.737, 22.156], [0.089, 8.499, 23.914], [5.337, 3.213, 21.956], [7.085, 3.252, 23.912], [7.088, 8.502, 23.917], [3.59, 0.813, 23.966], [3.635, 7.139, 19.99], [2.59, 6.239, 14.149], [1.983, 9.245, 17.991], [3.589, 4.624, 22.441], [0.089, 9.874, 22.444], [8.779, 4.438, 18.128], [0.054, 4.436, 20.348], [0.089, 3.251, 23.91], [7.088, 0.812, 23.971], [1.839, 3.214, 21.956], [9.655, 9.972, 14.44], [8.768, 10.0, 18.457], [3.59, 6.062, 23.968], [3.627, 4.007, 20.039], [8.838, 8.464, 21.96], [5.341, 0.488, 22.152], [3.509, 0.154, 18.059], [10.436, 1.89, 19.816], [5.338, 5.738, 22.153], [1.442, 9.042, 14.902], [7.088, 9.875, 22.446], [3.643, 9.704, 20.197], [1.84, 7.209, 23.54], [5.571, 3.026, 19.767], [5.743, 4.284, 18.154], [6.089, 7.952, 16.526], [8.838, 0.488, 22.157], [7.134, 4.447, 20.309], [5.339, 1.96, 23.54], [5.423, 9.444, 18.012], [8.839, 1.96, 23.541], [5.338, 7.21, 23.542], [7.087, 6.063, 23.966], [8.133, 3.514, 14.731], [5.309, 8.335, 19.87], [6.972, 9.747, 20.257], [0.089, 0.812, 23.967], [1.84, 1.961, 23.539], [7.372, 1.961, 19.55], [0.104, 9.29, 20.341], [1.912, 8.392, 19.843], [7.087, 4.625, 22.441], [2.344, 1.673, 18.517], [0.09, 4.625, 22.44], [3.379, 0.685, 16.18], [8.995, 7.129, 18.472], [1.125, 3.938, 17.999], [8.726, 8.594, 19.893], [1.842, 5.739, 22.15], [2.435, 7.362, 15.616], [3.585, 8.503, 23.911], [8.838, 3.214, 21.958], [7.292, 5.884, 18.728], [3.822, 5.57, 18.594], [9.57, 4.414, 13.385], [8.905, 6.328, 13.533], [5.646, 10.046, 12.027], [5.33, 4.599, 10.571], [7.499, 8.513, 12.818], [1.433, 1.036, 14.152], [3.914, 1.252, 13.953], [9.982, 9.259, 16.628], [2.259, 4.377, 13.482], [5.074, 1.382, 18.781], [3.217, 3.1, 14.906], [4.371, 8.008, 15.686], [7.114, 6.134, 16.57], [7.286, 3.962, 16.505], [0.343, 7.116, 16.411], [0.562, 3.856, 14.729], [8.145, 1.254, 14.61], [1.012, 6.728, 19.397], [2.484, 6.022, 17.177], [5.512, 6.952, 18.274], [1.42, 2.357, 16.216]]}, "structure_after_r2SCAN": {"cell_angstrom": [10.5, 10.5, 29.0], "elements": "Si O O O O O O O O O Si Si O Si O O O O O Si O O Si Si Si O O Si O O O O O Si Si Si Si O O O Si O Si O O Si O Si O O O O O O O Si Si O O Si O Si Si O O Si O O O O O Si Hf Hf O Hf Hf O O O Hf O Hf O O O O O O O O O O O Hf Hf O O O O O O O O O O O Hf O O O Hf O Hf Hf O Hf O O Hf O Hf Hf O O Hf O O Hf O O Hf Hf O Hf O O O Hf O Hf O O Hf In In O O O O O Th Th In O O O O In O O Th O O O Th", "tags": "0100100000001111101000011001101000111101010101101010101100100110000111101112121222122222222111221122211212211212121112121222111221112121111212211111111111111111111111", "positions_angstrom": [[1.001, 0.464, 6.027], [0.691, 9.35, 9.76], [0.733, 9.462, 5.401], [10.414, 1.648, 5.686], [1.551, 7.704, 11.568], [9.079, 9.995, 8.364], [3.467, 5.588, 7.24], [7.79, 6.24, 5.039], [2.524, 7.428, 5.414], [0.857, 7.606, 7.352], [3.625, 1.691, 6.491], [9.263, 5.832, 5.622], [8.222, 0.539, 11.852], [7.224, 9.751, 11.719], [6.107, 1.6, 14.107], [10.295, 1.492, 16.318], [7.45, 6.31, 11.452], [1.061, 4.887, 7.589], [0.688, 10.079, 12.238], [0.24, 6.236, 7.982], [2.949, 3.075, 6.978], [9.174, 3.035, 7.719], [0.988, 7.881, 5.75], [8.417, 7.324, 12.302], [3.79, 4.463, 10.684], [4.939, 6.402, 5.091], [7.831, 2.153, 5.661], [9.004, 1.759, 11.025], [0.454, 6.292, 9.594], [4.55, 7.909, 7.171], [4.796, 1.403, 10.229], [6.599, 3.22, 7.719], [0.977, 0.293, 7.633], [2.572, 4.368, 7.852], [0.886, 10.576, 13.747], [0.008, 10.532, 8.925], [1.428, 6.237, 10.916], [7.389, 9.156, 10.234], [10.41, 6.859, 5.029], [3.273, 0.292, 12.182], [3.802, 6.824, 6.206], [7.94, 2.401, 9.982], [9.294, 2.764, 6.095], [7.75, 4.866, 9.355], [5.089, 1.95, 5.823], [6.619, 5.693, 10.202], [3.067, 3.903, 9.326], [7.906, 3.385, 8.696], [9.35, 2.697, 12.295], [3.947, 0.714, 7.724], [7.677, 10.015, 16.002], [9.305, 6.053, 7.246], [10.196, 1.218, 10.029], [6.349, 5.993, 7.201], [3.013, 5.9, 10.769], [4.417, 10.538, 11.136], [7.565, 9.588, 8.695], [6.233, 4.165, 5.264], [9.529, 8.084, 11.377], [6.339, 5.727, 5.594], [6.504, 0.295, 8.469], [4.948, 0.424, 8.914], [0.463, 8.831, 11.267], [2.498, 0.951, 5.579], [7.126, 8.416, 7.676], [6.422, 2.822, 6.132], [9.533, 4.225, 5.37], [0.838, 5.142, 11.961], [5.871, 6.93, 9.455], [3.493, 3.657, 12.066], [4.409, 9.605, 9.776], [5.906, 7.376, 7.906], [1.789, 3.664, 19.662], [7.162, 1.133, 18.183], [7.325, 7.912, 20.053], [9.073, 7.913, 23.426], [0.524, 6.407, 17.84], [2.07, 9.167, 21.841], [7.44, 2.441, 16.724], [2.073, 1.192, 22.036], [3.822, 10.579, 22.325], [5.572, 9.167, 21.843], [9.211, 3.846, 19.745], [0.326, 6.763, 23.849], [3.822, 3.956, 23.796], [9.073, 6.44, 22.039], [0.322, 9.203, 23.798], [5.571, 3.916, 21.84], [7.318, 3.955, 23.795], [7.322, 9.205, 23.801], [3.824, 1.516, 23.85], [3.883, 7.811, 19.893], [2.802, 6.735, 14.058], [2.252, 9.852, 17.877], [3.823, 5.328, 22.325], [0.322, 10.578, 22.327], [8.997, 5.052, 17.985], [0.274, 5.125, 20.215], [0.323, 3.955, 23.794], [7.322, 1.516, 23.854], [2.073, 3.918, 21.84], [9.834, 10.451, 14.302], [8.904, 10.565, 18.291], [3.823, 6.765, 23.852], [3.848, 4.692, 19.949], [9.072, 9.167, 21.843], [5.574, 1.192, 22.035], [3.741, 0.787, 17.933], [10.651, 2.559, 19.753], [5.571, 6.442, 22.036], [1.639, 9.573, 14.798], [7.322, 10.578, 22.329], [3.882, 10.377, 20.09], [2.074, 7.912, 23.423], [5.786, 3.718, 19.658], [5.969, 4.946, 18.047], [6.29, 8.579, 16.37], [9.072, 1.191, 22.04], [7.372, 5.145, 20.193], [5.573, 2.663, 23.423], [5.672, 10.11, 17.886], [9.072, 2.663, 23.425], [5.572, 7.913, 23.425], [7.321, 6.766, 23.849], [8.202, 3.894, 14.585], [5.543, 9.015, 19.753], [7.202, 10.432, 20.174], [0.323, 1.516, 23.85], [2.074, 2.665, 23.423], [7.583, 2.64, 19.514], [0.332, 9.967, 20.213], [2.147, 9.057, 19.729], [7.321, 5.329, 22.325], [2.558, 2.266, 18.468], [0.324, 5.328, 22.324], [3.496, 1.271, 16.07], [9.261, 7.754, 18.372], [1.334, 4.521, 17.89], [8.962, 9.246, 19.774], [2.075, 6.443, 22.033], [2.629, 7.902, 15.493], [3.818, 9.206, 23.795], [9.072, 3.917, 21.841], [7.534, 6.544, 18.589], [4.072, 6.25, 18.49], [9.678, 4.596, 13.24], [9.061, 6.518, 13.499], [5.719, 10.192, 12.044], [5.402, 4.686, 10.601], [7.526, 8.604, 12.821], [1.54, 1.537, 13.976], [3.966, 1.781, 13.764], [10.144, 9.762, 16.478], [2.36, 4.867, 13.488], [5.275, 2.064, 18.702], [3.316, 3.625, 14.865], [4.559, 8.572, 15.582], [7.323, 6.764, 16.444], [7.505, 4.58, 16.343], [0.565, 7.655, 16.291], [0.646, 4.33, 14.704], [8.162, 1.607, 14.543], [1.266, 7.394, 19.288], [2.696, 6.626, 17.094], [5.749, 7.625, 18.164], [1.55, 2.846, 16.14]]}, "run_times": ["melt and quench of 2 cells with the learned potential PET-MAD, 64 runs (166 atoms): 2,127 to 7,478 s each on 4 vCPUs (AMD EPYC, Intel Xeon).", "r²SCAN relaxation, 128 runs (166 atoms): 109 to 1,569 s each on 16 vCPUs (AMD EPYC, Intel Xeon).", "HSE06 single point, 4 runs (166 atoms): 486 to 1,029 s each on 16 vCPUs (AMD EPYC, Intel Xeon)."]}